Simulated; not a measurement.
{"formula": "LaNi2Si2", "space_group": "I4/mmm", "property": "relaxed structure and formation energy", "method": {"name": "r²SCAN", "program": "dft", "known_error": "On alloys and other crystals with few anions or none in our tests, it missed measured formation enthalpies by 0.05 eV per atom and volumes by 1.5% on average."}, "notes": ["A learned potential took the relaxation's first steps, and DFT finished it. No distortion of lower symmetry was looked for, except any that an order of spins or orbitals brings, so the crystal may be unstable against one.", "The hull is built from a list of measured and predicted phases of these elements, in the same method. Most of those were relaxed by a learned potential and then loosely by DFT, which in a few left the potential's cell as it was.", "In our tests the cohesive energies of 22 transition metals missed by 0.4 eV per atom on average, and a compound carries its elements' errors in proportion.", "The states at the Fermi level are averaged over about 0.1 eV.", "The formation energy is relative to double hcp La, ferromagnetic fcc Ni and diamond Si."], "caution": "Some of these results are doubtful; see the notes after them.", "structure": {"cell": {"a": 4.102, "c": 9.677}, "sites": [["La", "2a", 0, 0, 0], ["Ni", "4d", 0, 0.5, 0.25], ["Si", "4e", 0, 0, 0.3645]], "relaxed_in": "r²SCAN", "before_relaxation": {"source": "a calculated one from the Materials Project", "space_group": "I4/mmm", "cell": {"a": 4.104, "c": 9.652}, "sites": [["La", "2a", 0, 0, 0], ["Ni", "4d", 0, 0.5, 0.25], ["Si", "4e", 0, 0, 0.3649]]}}, "values": {"formation_energy_eV_per_atom": -0.778, "energy_above_hull_meV_per_atom": 0, "cohesive_energy_eV_per_atom": 5.29, "band_gap_eV": 0.0, "states_at_fermi_level_per_eV_per_atom": 0.71, "unenhanced_sommerfeld_coefficient_mJ_per_K2_per_mol_of_atoms": 1.68, "density_g_per_cm3": 6.37, "volume_Å3_per_atom": 16.28, "magnetic_order": "none", "dimensions_of_bonding": 3, "is_polar": false, "nearest_neighbours_Å": {"Ni–Si": 2.33, "La–Ni": 3.17}, "neighbours": {"La": "8 Ni at 3.17 Å and 8 Si at 3.18 Å [2 more Si at 3.53 Å]", "Ni": "4 Si at 2.33 Å, 4 Ni at 2.90 Å and 4 La at 3.17 Å", "Si": "4 Ni at 2.33 Å, 1 Si at 2.62 Å and 4 La at 3.18 Å [1 more La at 3.53 Å]"}, "lowest_mixture_of_other_formulas": [{"formula": "LaNi5Si3", "space_group": "Cmcm", "share_of_atoms": 0.6, "formation_energy_eV_per_atom": -0.698, "structure_is_from": "Alexandria"}, {"formula": "La2NiSi3", "space_group": "P6/mmm", "share_of_atoms": 0.4, "formation_energy_eV_per_atom": -0.876, "structure_is_by_analogy": true}], "energy_above_that_mixture_meV_per_atom": -9}, "measured": ["Measured at an unlisted temperature: a = 4.103 Å and c = 9.698 Å (Bodak et al., Inorganic Materials (USSR) 2, 1861, 1966; COD 1537825). The relaxed volume is 0.3% smaller. Only the cell is compared, since that entry's coordinates are uncertain."], "notes_on_the_results": {"notes": ["Another structure of this formula, one built by analogy with a form of LaPt₂Si₂, in space group P4/nmm, lies 2 meV per atom above the crystal, which counts as a tie, and has nearly the same volume.", "The relaxed crystal is itself among the listed phases, one from the Materials Project, and the Materials Project or the COD lists a sample in its space group.", "No lower state came from starting with parallel or opposed spins."]}, "run_times": {"relaxation_and_ground_state": ["r²SCAN single point, 13 runs: from 2 s (5 atoms, 392 k-points, light settings) to 44 s (10 atoms, 216 k-points, spin-polarised, light settings) on 4 vCPUs, summing to 3.9 min.", "r²SCAN relaxation, 2 runs (5 atoms, 512 k-points, spin-polarised, 6 steps): 97 s to 1.8 min each on 4 vCPUs (AMD EPYC).", "r²SCAN single point with band energies (5 atoms, 512 k-points, bands at 284 k-points): 8 s on 4 vCPUs (AMD EPYC).", "Together these used 30 vCPU-minutes."]}}